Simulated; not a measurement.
{"title": "H₂O breaking the Ge–Ge back bond of (*Ge)(*GeH)Ge(OH)₂, on Ge(110), with one H on each top Ge atom (after 1 H₂O)", "sort": "cleavage of a back bond", "process": "chemical etching, by neutral molecules or atoms in a vacuum, with no ions, light or solvent", "equation": "(*Ge)(*GeH)Ge(OH)₂ + H₂O(g) → (*GeH)Ge(OH)₃ + *GeH", "notation": "A star marks an atom that is bound to the rest of the solid, a dot a dangling bond, and (g) one molecule or atom in the gas.", "surface": "Ge(110), with one H on each top Ge atom. On the reacting Ge atom, OH took the place of H. The surface had already been through (*Ge)(*GeH)₂Ge(OH) + H₂O(g) → (*Ge)(*GeH)Ge(OH)₂ + *GeH₂. Each earlier step gave the lowest such product that a search found, whatever its barrier.", "molecules": ["H₂O, water"], "series": [{"series": "A molecule breaks one of a surface atom's bonds (the proton's relay: none; the surface: Ge(110), with one H on each top Ge atom; the site: 1; the bond: to *Ge (a back bond); the atom's end groups: (OH)₂; the atom's bonds to the solid: 2; the earlier steps: 1 × H₂O)", "what_changes": "the etchant", "here": "H₂O"}, {"series": "A molecule breaks one of a surface atom's bonds (the etchant: H₂O; the surface: Ge(110), with one H on each top Ge atom; the site: 1; the bond: to *Ge (a back bond); the atom's end groups: (OH)₂; the atom's bonds to the solid: 2; the earlier steps: 1 × H₂O)", "what_changes": "the proton's relay", "here": "none"}, {"series": "A molecule breaks one of a surface atom's bonds (the etchant: H₂O; the proton's relay: none; the surface: Ge(110), with one H on each top Ge atom; the site: 1; the atom's end groups: (OH)₂; the atom's bonds to the solid: 2; the earlier steps: 1 × H₂O; the kind of bond: one to the solid)", "what_changes": "the bond", "here": "to *Ge (a back bond)"}, {"series": "A molecule breaks one of a surface atom's bonds (the etchant: H₂O; the proton's relay: none; the atom's end groups: (OH)₂; the atom's bonds to the solid: 2; the earlier steps: 1 × H₂O; the kind of bond: one to the solid)", "what_changes": "the surface and its site, and where an atom has unlike bonds the one that breaks", "here": "Ge(110), with one H on each top Ge atom; site 1; (*Ge)(*GeH)Ge(OH)₂; bond to *Ge (a back bond)"}, {"series": "A molecule breaks one of a surface atom's bonds (the etchant: H₂O; the proton's relay: none; the surface: Ge(110), with one H on each top Ge atom; the site: 1; the atom's end groups at first: (OH); the kind of bond: one to the solid; the earlier steps' gas: H₂O)", "what_changes": "the number of earlier steps on that atom, and where an atom has unlike bonds the one that breaks", "here": "1, (*Ge)(*GeH)Ge(OH)₂, bond to *Ge (a back bond)"}], "method": {"slab": "The slab was cut from the bulk crystal, with 5 atomic layers and an H-capped back. The lowest layer and its H are held. For this record DFT relaxed all but the 24 held atoms of the slab's 88 (Ge₆₀H₂₆O₂), in a periodic cell of 12.00 by 11.31 Å at 90° (1.36 nm²) that is 27.5 Å high. The cell's sides and the held atoms' places were set beforehand, with our DFT code, another plane-wave PAW code.", "dft": "Plane-wave PAW DFT in VASP 6.6.1, with a cutoff of 500 eV, a 2×2 mesh of k-points shifted from Γ by 0.5 and 0.5 of a step, Gaussian smearing of 0.01 eV and a dipole correction. Each gas is one molecule in a box, at the same cutoff. The PAW datasets are VASP's Ge_GW, Ge_d, H_GW and O_GW_new, whose projectors are applied in real space on slabs. Of an element's two, the one with the d shell as valence is for its atoms in the bonds that the search named, those that leave, those bound to N, O or F before the step, and a gas's. Structures were converged on r²SCAN+rVV10's own forces, to 0.045 eV/Å unless a doubt says otherwise, by our optimiser, in which a learned potential only chooses the next point. Each energy is then a single point from a fresh start, with its total moment held at a whole number. Where a closed shell on a slab had orbitals that polarise easily, or a narrow gap, a start with opposed moments was tried too, and a triplet if that won, if the gap was narrow or, in r²SCAN+rVV10, if one atom had filled and empty levels close together. A molecule with a small gap was tried at other total moments. Other methods began from r²SCAN+rVV10's moments, and on a slab kept an open shell's total. The lowest state is given, and that search can miss a lower one. The values in HSE06-D3(BJ), rev-vdW-DF2 and RPBE are such single points on r²SCAN+rVV10's structures, and not those methods' own minima or saddles. RPBE has no dispersion term, so can put a state that dispersion binds, as it does a large adsorbed molecule, far too high. Short launches in RPBE start each run, seed its spins, and print the charges of r²SCAN+rVV10's orbitals, which they then hold still. Their energies and forces, of which VASP can warn, aren't used. HSE06's exact exchange is on VASP's coarser grid (PRECFOCK = Fast), which by an estimate puts about 1% of such cases off by 0.02 to 0.05 eV, or over 10% of a small value.", "search": "Paths were searched with the potential PET-MAD (PET-MAD-S 1.6, learned from r²SCAN without spin), with D3(BJ) added. From 1 choice of reacting atoms it relaxed 101 poses with the bonds half made, tried to climb from 7 of them to saddles, and drove the bonds from 10 other starts, and found 7 paths, repeats included. 5 of the lowest paths were then tried in DFT. The record gives one that runs downhill from the gas if there is one, and otherwise the lowest, preferring those without side reactions. Each saddle has a negative curvature in DFT, and was followed down on both sides. A lower path, or another reaction altogether, may exist. Any barrier between the gas and the path's start wasn't searched for in DFT. Beside those counts, a second search from 24 new starts, with another learned potential, offered DFT two further paths. The path that is given came from it. The lowest product was also sought by a second search, from new starts.", "clusters": "A value “on a cluster” is the slab's in HSE06-D3(BJ), plus the named method's less HSE06-D3(BJ)'s on H20Ge7O3, which is cut from each structure around the reacting atoms, with H on its 13 cut bonds. A gas is its own cluster. Those runs are PySCF's, all-electron and scalar-relativistic (X2C), with density fitting and no counterpoise correction. The functionals are in x2c-TZVPPall with added diffuse functions, and the VV10 and rVV10 terms are evaluated on densities that were converged without them. Whatever the cluster leaves out, such as most of a molecule's binding by dispersion, stays the hybrid's. As a test of the cut, the change from r²SCAN+rVV10 to HSE06-D3(BJ) in the barrier differs by 0.00 eV between cluster and slab, or 0% of that value. In six steps of deposition, ωB97M-V's values on a cluster lay a mean 0.07 eV (6%) from its values on the whole slab in our DFT code, mostly binding more, and 0.19 eV (25%) for one adsorption.", "zero_point_terms": "They are harmonic, from the vibrations of 14 atoms at and around the reacting bonds, with all the others held. DFT's are from central differences of 0.03 Å, which soften the turning of an X–H, so that a free H₂'s or HF's reads up to about 200i cm⁻¹. "}, "known_errors": ["Where 17 saddles from the same search were set against experiments, mostly for small molecules on silicon and metals, r²SCAN+rVV10's energy from the gas was off by 0.38 eV on average (70% of their mean size), and too low in 16. Against seven measured activation energies of eliminations from silanes, halodisilanes and germanes in the gas, r²SCAN+rVV10 with zero-point terms was off by 0.18 eV on average (8%), and missed our mark on the changes between like reactions (0.28 eV off, or about 100% of their mean size). On those molecules ωB97M-V (7%) and CCSD(T) (5%) met our marks. The highest step of one atom's removal didn't predict the measured activation energies of eight whole etches of Si and SiO₂, and missed our mark. Three of those, all by halogens or their atoms, had a stage for which no path to a stable product was found, and the other five were off by 0.8 eV on average (about 80%). These checks, and any counts of repeated searches, are from calculations in our DFT code, another code. The quickest 26 of 28 steps that were searched afresh in both codes had the same sort of outcome, though in one a search found only a part of the path. Their r²SCAN+rVV10 barriers and other energies differed by a mean 0.018 eV (under 2%), and by at most 0.05 eV but for two reaction energies (0.13 and 0.28 eV), whose searches probably found different products. The other 2 weren't compared.", "In a random 44 steps with a whole barrier, a harder search from another seed moved that by a mean 0.04 eV (3%), and lowered no highest saddle by over 0.05 eV, but in two it found only a barrier 0.3 or 0.5 eV (5 or 48%) higher. Of eight with a partial or stray path, it lowered one by 1.05 eV (75% of those barriers' mean). Of 11 with no barrier, it gave a saddle in one. ", "Energies are electronic ones, extrapolated to no smearing, with no zero-point, thermal or entropy terms and no spin–orbit coupling. They hold for this slab and coverage, and the slab's size wasn't varied for this case.", "A surface that earlier steps prepared may not be in its lowest form. ", "An earlier step can leave the site far uphill, by up to 4 eV on diamond and SiC and about 1 eV on H-ended (110) faces of Si and Ge. The next step can relieve that strain, which may then be half or more of its reaction energy."], "reacting_bonds": {"mechanism_searched": "The reacting Ge atom gains OH, and the Ge atom from which it parts gains H.", "site_and_mechanism": "directly", "bonds_to_form": ["Ge49–O89", "Ge45–H90"], "bonds_to_break": ["O89–H90", "Ge49–Ge45"]}, "outcome": "Two saddles were found on the path.", "values": [{"quantity": "barrier", "definition": "The energy of saddle 1 less that of the path's start. It's the path's largest rise from a minimum to a later saddle.", "eV": {"r²SCAN+rVV10": 1.07, "HSE06-D3(BJ)": 1.16, "rev-vdW-DF2": 0.93, "RPBE": 0.92, "ωB97M-V on a cluster": 1.25}, "agreement": "The slab's 3 methods with dispersion span 0.23 eV, or 21% of r²SCAN+rVV10's value.", "zero_point_term_to_add_eV": {"r²SCAN+rVV10": -0.03}}, {"quantity": "saddle's energy from the gas", "definition": "The energy of saddle 1 less that of the reactants apart. It's negative where the saddle lies below the gas's level.", "eV": {"r²SCAN+rVV10": 0.59, "HSE06-D3(BJ)": 0.7, "rev-vdW-DF2": 0.48, "RPBE": 0.75, "ωB97M-V on a cluster": 0.81}, "agreement": "The slab's 3 methods with dispersion agree on the sign, and span 0.22 eV, or 37% of r²SCAN+rVV10's value. RPBE, without dispersion, has the same sign as r²SCAN+rVV10.", "zero_point_term_to_add_eV": {"r²SCAN+rVV10": 0.07}}, {"quantity": "reverse barrier", "definition": "The energy of saddle 1 less that of the path's end. It's the largest such rise on the way back from the path's end.", "eV": {"r²SCAN+rVV10": 0.98, "HSE06-D3(BJ)": 0.97, "rev-vdW-DF2": 0.83, "RPBE": 1.16, "ωB97M-V on a cluster": 1.26}, "agreement": "The slab's 3 methods with dispersion span 0.15 eV, or 15% of r²SCAN+rVV10's value.", "zero_point_term_to_add_eV": {"r²SCAN+rVV10": 0.1}}, {"quantity": "adsorption energy", "definition": "The energy of the path's start less that of the reactants apart. It's negative where the gas binds, before it reacts. Only places near the reacting sites were searched.", "eV": {"r²SCAN+rVV10": -0.48, "HSE06-D3(BJ)": -0.45, "rev-vdW-DF2": -0.45, "RPBE": -0.16, "ωB97M-V on a cluster": -0.44}, "agreement": "The slab's 3 methods with dispersion agree on the sign, and span 0.03 eV, or 6% of r²SCAN+rVV10's value. RPBE, without dispersion, has the same sign as r²SCAN+rVV10.", "zero_point_term_to_add_eV": {"r²SCAN+rVV10": 0.1}}, {"quantity": "reaction energy", "definition": "The energy of the path's end less that of the reactants apart. It's negative where the step releases energy. The product is the minimum in which this path ends, and may not be the lowest.", "eV": {"r²SCAN+rVV10": -0.39, "HSE06-D3(BJ)": -0.26, "rev-vdW-DF2": -0.35, "RPBE": -0.41, "ωB97M-V on a cluster": -0.45}, "agreement": "The slab's 3 methods with dispersion agree on the sign, and span 0.13 eV, or 33% of r²SCAN+rVV10's value. RPBE, without dispersion, has the same sign as r²SCAN+rVV10.", "zero_point_term_to_add_eV": {"r²SCAN+rVV10": -0.03}}], "rate_constants": {"about": "log₁₀ of rates in s⁻¹ over one saddle at one site, by harmonic transition-state theory. Each takes its method's energies, and r²SCAN+rVV10's quantum vibrations of the atoms that the zero-point terms cover, with those under 50 cm⁻¹ raised to that. The spread is that of the methods with dispersion. It isn't the whole error, since tunnelling, other paths, anharmonic motion and the other atoms' entropy are left out. None is given where a barrier is too low for the theory, or from a molecule that the method binds by under 3kT. They haven't been checked against measurements, and aren't rates of growth or etching.", "tables": [{"of": "From the gas over saddle 1. It's for a free site and an ideal gas at 1 Torr, and holds while adsorbed molecules mostly desorb again. None is given where they would mostly fill the site.", "rates": [{"celsius": 25, "log10_per_second": {"r²SCAN+rVV10": -8.1, "HSE06-D3(BJ)": -10.1, "rev-vdW-DF2": -6.4, "RPBE": -10.9, "ωB97M-V on a cluster": -11.9}, "spread_in_decades": 5.5}, {"celsius": 250, "log10_per_second": {"r²SCAN+rVV10": -3.4, "HSE06-D3(BJ)": -4.5, "rev-vdW-DF2": -2.4, "RPBE": -5.0, "ωB97M-V on a cluster": -5.5}, "spread_in_decades": 3.1}, {"celsius": 600, "log10_per_second": {"r²SCAN+rVV10": -0.7, "HSE06-D3(BJ)": -1.4, "rev-vdW-DF2": -0.1, "RPBE": -1.7, "ωB97M-V on a cluster": -2.0}, "spread_in_decades": 1.9}]}, {"of": "From the path's start over saddle 1. The molecule can desorb instead, so this doesn't rank gases by how readily they react.", "rates": [{"celsius": 25, "log10_per_second": {"r²SCAN+rVV10": -5.1, "HSE06-D3(BJ)": -6.6, "rev-vdW-DF2": -2.7, "RPBE": null, "ωB97M-V on a cluster": -8.1}, "spread_in_decades": 5.4}, {"celsius": 250, "log10_per_second": {"r²SCAN+rVV10": 2.6, "HSE06-D3(BJ)": 1.8, "rev-vdW-DF2": 4.0, "RPBE": null, "ωB97M-V on a cluster": 0.9}, "spread_in_decades": 3.1}, {"celsius": 600, "log10_per_second": {"r²SCAN+rVV10": 6.8, "HSE06-D3(BJ)": 6.3, "rev-vdW-DF2": 7.6, "RPBE": null, "ωB97M-V on a cluster": 5.7}, "spread_in_decades": 1.9}]}, {"of": "Backwards from the path's end over saddle 1.", "rates": [{"celsius": 25, "log10_per_second": {"r²SCAN+rVV10": -6.3, "HSE06-D3(BJ)": -6.0, "rev-vdW-DF2": -3.8, "RPBE": -9.4, "ωB97M-V on a cluster": -11.0}, "spread_in_decades": 7.2}, {"celsius": 250, "log10_per_second": {"r²SCAN+rVV10": 1.6, "HSE06-D3(BJ)": 1.7, "rev-vdW-DF2": 3.0, "RPBE": -0.2, "ωB97M-V on a cluster": -1.1}, "spread_in_decades": 4.1}, {"celsius": 600, "log10_per_second": {"r²SCAN+rVV10": 5.8, "HSE06-D3(BJ)": 5.8, "rev-vdW-DF2": 6.6, "RPBE": 4.7, "ωB97M-V on a cluster": 4.2}, "spread_in_decades": 2.4}]}]}, "notes": ["A separate search over sites and conformers found no product of this equation alone that lies more than 0.05 eV below this path's."], "states": {"about": "All of these are r²SCAN+rVV10's, unless a key names another method. An atom's number is its place in the cell, and a bonded neighbour is any atom within about 1.3 times the sum of the covalent radii, which at a saddle can be a mere contact. Energies count from the surface before the step, with any arriving gas far away. An imaginary wavenumber is from DFT's curvature along a direction that the optimiser's model gave, so its size is roughly a lower limit. Stiff vibrations are the harmonic ones above 1300 cm⁻¹, of the atoms around the reacting bonds alone. A slab's gap and edges are those of the whole thin slab at its k-points, surface states and underside included, so they aren't the material's own. Those points omit Γ, so they can overstate even the slab's gap, and serve only to compare states. Where a molecule has no bound empty level, its LUMO is a state of its box. The dipole is the whole cell's, and is positive where its positive end is on top. Bader's charges are left out where their basins were doubtful, and on a slab with covalent bonds between like atoms, where their signs can mislead. Hirshfeld's are on another scale, and are usually several times smaller. ", "in_order": [{"state": "the surface before the step", "is": "a minimum", "lengths_Å": {"Ge49–Ge45": 2.49}, "stiff_vibrations_per_cm": [2066, 3746, 3756], "bonded_neighbours_Å": {"Ge45": "Ge37 2.45, Ge39 2.45, Ge28 2.49, Ge49 2.49", "Ge49": "O86 1.80, O84 1.81, Ge55 2.46, Ge45 2.49"}, "hirshfeld_charges_e": {"Ge45": 0.0, "Ge49": 0.3}, "gap_eV": {"r²SCAN+rVV10": 2.03, "HSE06-D3(BJ)": 2.39}, "band_edges_from_the_vacuum_eV": {"r²SCAN+rVV10": {"highest_filled": -5.01, "lowest_empty": -2.98}, "HSE06-D3(BJ)": {"highest_filled": -5.19, "lowest_empty": -2.81}}, "dipole_e_Å": -0.05}, {"state": "the arriving gas", "is": "a molecule of H₂O", "lengths_Å": {"O89–H90": 0.96}, "stiff_vibrations_per_cm": [1629, 3778, 3882], "bonded_neighbours_Å": {"O89": "H90 0.96, H91 0.96", "H90": "O89 0.96"}, "hirshfeld_charges_e": {"O89": -0.31, "H90": 0.15}, "homo_lumo_gap_eV": {"r²SCAN+rVV10": 7.19, "HSE06-D3(BJ)": 7.95}}, {"state": "the path's start", "is": "a minimum", "energy_eV": -0.48, "lengths_Å": {"Ge49–O89": 3.63, "Ge45–H90": 5.54, "O89–H90": 0.96, "Ge49–Ge45": 2.49}, "stiff_vibrations_per_cm": [1627, 2068, 3379, 3529, 3722, 3835], "bonded_neighbours_Å": {"Ge45": "Ge37 2.45, Ge39 2.45, Ge28 2.49, Ge49 2.49", "Ge49": "O86 1.79, O84 1.83, Ge55 2.46, Ge45 2.49", "O89": "H90 0.96, H91 0.98", "H90": "O89 0.96"}, "hirshfeld_charges_e": {"Ge45": 0.0, "Ge49": 0.31, "O89": -0.27, "H90": 0.15}, "gap_eV": {"r²SCAN+rVV10": 2.03, "HSE06-D3(BJ)": 2.39}, "dipole_e_Å": -0.22}, {"state": "saddle 1", "is": "a saddle", "energy_eV": 0.59, "lengths_Å": {"Ge49–O89": 2.13, "Ge45–H90": 2.76, "O89–H90": 0.97, "Ge49–Ge45": 3.29}, "angles_deg": {"H90–O89–Ge49": 110, "Ge45–Ge49–O89": 74, "O89–H90–Ge45": 123, "Ge49–Ge45–H90": 50}, "stiff_vibrations_per_cm": [1587, 2042, 3575, 3653, 3727, 3783], "bonded_neighbours_Å": {"Ge45": "Ge37 2.47, Ge28 2.50, Ge39 2.50", "Ge49": "O86 1.78, O84 1.81, O89 2.13, H87 1.96, Ge55 2.46", "O89": "H90 0.97, H91 0.97, Ge49 2.13", "H90": "O89 0.97"}, "hirshfeld_charges_e": {"Ge45": -0.06, "Ge49": 0.4, "O89": -0.17, "H90": 0.13}, "gap_eV": {"r²SCAN+rVV10": 1.38, "HSE06-D3(BJ)": 1.74}, "dipole_e_Å": 0.1}, {"state": "intermediate 1", "is": "a minimum", "energy_eV": 0.27, "lengths_Å": {"Ge49–O89": 1.96, "Ge45–H90": 2.06, "O89–H90": 1.06, "Ge49–Ge45": 4.24}}, {"state": "saddle 2", "is": "a saddle", "energy_eV": 0.29, "lengths_Å": {"Ge49–O89": 1.9, "Ge45–H90": 1.84, "O89–H90": 1.2, "Ge49–Ge45": 4.24}, "angles_deg": {"H90–O89–Ge49": 112, "Ge45–Ge49–O89": 40, "O89–H90–Ge45": 170, "Ge49–Ge45–H90": 20}, "imaginary_wavenumber_per_cm": 593, "stiff_vibrations_per_cm": [1354, 2049, 3598, 3759, 3773], "bonded_neighbours_Å": {"Ge45": "H90 1.84, Ge37 2.45, Ge39 2.45, Ge28 2.45", "Ge49": "O86 1.76, O84 1.78, O89 1.90, Ge55 2.43", "O89": "H91 0.97, H90 1.20, Ge49 1.90", "H90": "O89 1.20, Ge45 1.84"}, "hirshfeld_charges_e": {"Ge45": -0.05, "Ge49": 0.46, "O89": -0.19, "H90": 0.04}, "gap_eV": {"r²SCAN+rVV10": 1.95, "HSE06-D3(BJ)": 2.32}, "dipole_e_Å": 0.11}, {"state": "the path's end", "is": "a minimum", "energy_eV": -0.39, "lengths_Å": {"Ge49–O89": 1.79, "Ge45–H90": 1.53, "O89–H90": 2.47, "Ge49–Ge45": 4.64}, "stiff_vibrations_per_cm": [2060, 2115, 3765, 3778, 3786], "bonded_neighbours_Å": {"Ge45": "H90 1.53, Ge28 2.43, Ge37 2.43, Ge39 2.44", "Ge49": "O86 1.78, O89 1.79, O84 1.79, Ge55 2.43", "O89": "H91 0.97, Ge49 1.79", "H90": "Ge45 1.53"}, "hirshfeld_charges_e": {"Ge45": 0.05, "Ge49": 0.45, "O89": -0.3, "H90": -0.06}, "gap_eV": {"r²SCAN+rVV10": 2.09, "HSE06-D3(BJ)": 2.45}, "dipole_e_Å": -0.05}]}, "structures": {"about": "Positions in Å of the reacting groups and the atoms that hold them, with the vacuum along +z. The minima and saddles are r²SCAN+rVV10's. The slab is periodic in its plane, so two bonded atoms may be printed a cell apart.", "the path's start": "Ge28 6.00 1.39 11.33; Ge37 3.95 -1.49 13.28; Ge39 7.98 -1.43 13.27; Ge45 5.94 -0.07 13.34; Ge49 5.57 1.01 15.55; Ge55 3.95 2.84 15.28; O84 4.62 -0.12 16.62; O86 7.01 1.01 16.62; H87 6.79 2.38 14.68; O89 6.30 -0.77 18.64; H90 6.66 -1.66 18.59; H91 5.50 -0.77 18.08", "saddle 1": "Ge28 6.00 1.35 11.36; Ge37 4.07 -1.39 13.24; Ge39 7.88 -1.36 13.25; Ge45 5.94 0.19 13.57; Ge49 5.40 1.66 16.47; Ge55 3.72 3.01 15.28; O84 4.54 0.38 17.42; O86 6.03 2.69 17.79; H87 6.85 2.41 15.38; O89 6.98 0.27 16.80; H90 7.33 -0.04 15.94; H91 6.45 -0.46 17.14", "saddle 2": "Ge28 6.01 1.38 11.31; Ge37 4.06 -1.39 13.19; Ge39 7.92 -1.41 13.20; Ge45 6.00 0.10 13.40; Ge49 5.02 2.03 17.05; Ge55 3.62 3.08 15.36; O84 4.03 1.31 18.34; O86 6.29 2.79 18.00; H87 6.72 2.50 15.42; O89 5.84 0.44 16.41; H90 5.93 0.43 15.21; H91 5.31 -0.35 16.66", "the path's end": "Ge28 6.01 1.40 11.21; Ge37 3.99 -1.43 13.23; Ge39 7.98 -1.43 13.23; Ge45 5.98 -0.04 13.17; Ge49 4.99 2.02 17.21; Ge55 3.70 3.04 15.42; O84 3.85 1.83 18.57; O86 6.28 2.92 18.06; H87 6.77 2.38 15.50; O89 5.62 0.40 16.80; H90 5.96 0.88 14.40; H91 5.94 -0.03 17.60"}, "run_times": ["relaxations with the learned potential PET-MAD and D3(BJ), 2 runs (85 to 88 atoms): 67 to 360 s each on 8 vCPUs (AMD EPYC).", "search for the lowest product with the learned potential PET-MAD and D3(BJ), 2 runs (88 to 91 atoms): 288 to 372 s each on 16 vCPUs (AMD EPYC).", "search for the step's paths with the learned potential PET-MAD and D3(BJ) (91 atoms): 3,032 s on 16 vCPUs (AMD EPYC).", "starts for a second search with the learned potential PET-MAD and D3(BJ) (91 atoms): 332 s on 8 vCPUs (AMD EPYC).", "searches for saddles and their ends with a learned potential, and not DFT (91 atoms): 95 s on one shared H100.", "single points on a second search's paths with the learned potential PET-MAD and D3(BJ) (91 atoms): 99 s on 4 vCPUs (AMD EPYC).", "first guesses at the step's saddles with the learned potential PET-MAD and D3(BJ) (91 atoms): 265 s on 16 vCPUs (AMD EPYC).", "relaxations with a learned potential, and not DFT (91 atoms): 67 s on one shared H100.", "checks of the proposed structures with the learned potential PET-MAD and D3(BJ) (91 atoms): 19 s on 8 vCPUs (Intel Xeon).", "single points of a molecule or a capped cluster in HSE06-D3(BJ), ωB97M-V, r²SCAN+rVV10, in a triple-zeta basis, in PySCF, 5 runs (27 to 30 atoms): 378 to 492 s each on 16 vCPUs (AMD EPYC, Intel Xeon).", "single points of a molecule or a capped cluster in HSE06-D3(BJ), ωB97M-V, r²SCAN+rVV10, in a triple-zeta basis, in PySCF (3 atoms): 12 s on 8 vCPUs (AMD EPYC)."]}